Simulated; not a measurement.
{"formula": "YN", "space_group": "Fm-3m", "property": "relaxed structure and ground state", "method": {"name": "LAK", "program": "VASP 6.6.1", "in_general": "The crystal is relaxed with density functional theory in VASP, a plane-wave PAW code, using LAK, a meta-GGA functional, with spin. DFT starts from a learned potential's guess (PET-MAD or PET-OMat) where that lies near the starting structure, and from the starting structure too where the guess goes far. A few collinear magnetic orders are tried wherever a moment survives, and the relaxation keeps the starting symmetry unless such an order lowers it. All this is at 0 K, for perfectly ordered crystals, without zero-point energy, spin–orbit coupling, a Hubbard U or long-range dispersion forces. VASP gives the energies, forces and stresses, and our own optimiser moves the atoms and the cell, with the stress corrected for the finite cutoff."}, "values": {"volume_Å3_per_atom": 15.02, "density_g_per_cm3": 5.69, "formation_energy_eV_per_atom": -1.814, "band_gap_eV": 0.81, "least_direct_gap_eV": 1.23, "magnetic_order": "none"}, "structure": {"cell": {"a": 4.935}, "sites": [["Y", "4a", 0, 0, 0], ["N", "4b", 0.5, 0.5, 0.5]], "relaxed_in": "LAK", "starting_structure": "a measured one from the Crystallography Open Database", "before_relaxation": {"space_group": "Fm-3m", "cell": {"a": 4.894}, "sites": [["Y", "4a", 0, 0, 0], ["N", "4b", 0.5, 0.5, 0.5]]}}, "measured": ["Measured at an unlisted temperature: a = 4.894 Å (High Temperatures-High Pressures 22, 453, 1990; COD 1538753). The relaxed volume is 2.5% larger."], "notes_on_the_results": {"notes": ["Relaxed YN: space group Fm-3m, 2 atoms in the primitive cell, 15.02 Å³ per atom, 5.69 g/cm³", "Neighbours: Y has 6 N at 2.47 Å and 12 Y at 3.49 Å [YN₆ octahedron]. N has 6 Y at 2.47 Å.", "Formation energy: −1.814 eV per atom, from hcp Y (space group P6_3/mmc, ferromagnetic in LAK, unlike the real metal) and N₂ molecules.", "Magnetism: no moments survive from a start with parallel spins.", "Band gap (LAK): 0.81 eV, indirect, from Γ to X. The least direct gap is 1.23 eV, at X."]}, "run_times": {"this_calculation": ["VASP, LAK single point, 3 runs (2 atoms): from 26 s (6×6×6 k-mesh, spin-polarised, light settings) to 32 s (12×12×12 k-mesh) on 4 vCPUs (AMD EPYC), summing to 84 s.", "The learned potential PET-OMat, finite-difference Hessian to precondition DFT's relaxation (2 atoms): 8 s on 4 vCPUs (AMD EPYC).", "VASP, LAK relaxation (2 atoms, 7×7×7 k-mesh, 3 steps): 57 s on 4 vCPUs (AMD EPYC).", "VASP, LAK single point with band energies (2 atoms, 9×9×9 k-mesh, bands at 145 k-points): 74 s on 4 vCPUs (AMD EPYC).", "Together these used 15 vCPU-minutes."]}}